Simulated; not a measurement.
{"formula": "CdSbS2Br", "space_group": "C2/m", "property": "large polarons", "method": {"name": "r²SCAN, by Fröhlich's model and Feynman's solution of it, from the band masses, the Born charges and the vibrations at Γ", "program": "dft", "known_error": "In our tests on six simple semiconductors and halides, the electrons' coupling lay within 20% of the value that follows from measurements in five (listed by Devreese, arXiv:cond-mat/0004497) and was half of it in CuCl (whose measured phonon we took from memory), and holes, edges of d or f bands and compounds of Pb, Bi or Po weren't tested."}, "notes": ["Spin–orbit coupling is left out. Where an edge is made of the levels of Sb or Br, other than s levels, it can change that carrier's mass severalfold, and the other values change with the mass.", "Masses are in electron masses, at the polar phonons' energy from each band edge, and α is the Fröhlich coupling. The model leaves out short-range forces, which can trap a carrier whatever its α.", "Here k is in the reciprocal vectors of the cell that is given.", "The remaining notes are on the crystal's structure and ground state.", "The gap in r²SCAN is typically 20 to 30% too narrow, by our tests."], "values": {"electron_frohlich_coupling": 1.98, "electron_polaron_binding_meV": 46, "electron_polaron_mass_m_e": 0.7, "hole_frohlich_coupling": 3.47, "hole_polaron_binding_meV": 79, "hole_polaron_mass_m_e": null, "mean_longitudinal_polar_phonon_meV": 23}, "structure": {"cell": {"a": 13.068, "b": 3.941, "c": 9.822, "beta": 91.62}, "sites": [["Cd", "2a", 0, 0, 0], ["Cd", "2c", 0, 0, 0.5], ["Sb", "4i", 0.2886, 0, 0.1847], ["S", "4i", 0.0839, 0, 0.7609], ["S", "4i", 0.3548, 0, 0.9505], ["Br", "4i", 0.3662, 0, 0.5741]], "relaxed_in": "r²SCAN", "starting_structure": "a measured one from the Crystallography Open Database"}, "ground_state": {"method": "r²SCAN", "program": "dft", "energy_above_hull_meV_per_atom": 0, "magnetic_order": "none"}, "notes_on_the_results": {"notes": ["ε∞ is 7.24 and ε₀ is 34.4, and 1/ε∞ − 1/ε₀, as a mean over directions, is 0.105. The longitudinal polar modes that screen most lie between 9 and 36 meV. One mean stands for them only roughly.", "Electrons, at a point near k = (0.67, 0, −0.01): the conductivity mass is 0.41, and α uses ⟨√m⟩² = 0.55. Summed over the polar modes, α is 1.98, and with a mean phonon of 22 meV the length √(ħ/2mω) is 17.6 Å. The polaron is bound by 45.5 meV, and its mass is 0.70. With the band's anisotropy, the coupling adds to the polaron's mass, to first order, as α = 2.69 would in a round band. By direction and band, the masses run from about 0.18 to 3.0 or more, so one mass stands for them only roughly.", "Holes, at a point near k = (0.96, 0, 0.12): the conductivity mass is 1.2, and α uses ⟨√m⟩² = 1.6. Summed over the polar modes, α is 3.47, and with a mean phonon of 22 meV the length √(ħ/2mω) is 10.4 Å. The polaron is bound by 79.4 meV, and its mass is 3.7. With the band's anisotropy, the coupling adds to the polaron's mass, to first order, as α = 4.63 would in a round band. By direction and band, the masses run from about 0.69 to 26 or more, so one mass stands for them only roughly. The band is no ellipsoid, and by a rough estimate its warping could change the polaron's mass by over a fifth. So the polaron's mass counts as no value.", "Each band within 0.12 eV of an edge is calculated out to 0.4 Å⁻¹ from it, and interpolated smoothly between the calculated directions. The conductivity mass is from the carriers' mean squared speed in those bands, by Boltzmann's weights. Their kT is set to two fifths of the phonons' energy, so that a parabolic band's current would be carried at that energy.", "For the coupling and the range of masses, a band is taken as a parabola in each direction, which understates α and the polaron's mass where it flattens further out. Where it doesn't reach the phonons' energy, the parabola is fitted where it comes nearest to that, and is rough. In the coupling, a split-off band counts by its Boltzmann factor at 300 K, or is left out if it's over 0.04 eV away and flat in some direction. A polaron's mass is the conductivity mass times the factor that Feynman's whole solution gives for the ellipsoid that best fits its band."]}, "run_times": {"this_property": ["r²SCAN DFPT Γ-point phonons, permittivity and Born charges with their ground state (10 atoms, 81 k-points, further k-points of its own for the field's response): 34 s on 16 vCPUs (AMD EPYC).", "r²SCAN DFPT Γ-point phonons with their ground state (10 atoms, 288 k-points): 57 s on 16 vCPUs (AMD EPYC).", "r²SCAN single point with band energies, 2 runs (10 atoms, 40 k-points): 7 s (bands at 196 k-points) and 11 s (bands at 197 k-points) on 16 vCPUs.", "r²SCAN single point with band energies, 2 runs (10 atoms, 40 k-points): 10 s (bands at 11 k-points) and 13 s (bands at 1 k-point) on 4 vCPUs (Intel Xeon).", "r²SCAN single point with band energies (10 atoms, 40 k-points, bands at 197 k-points): 65 s on 4 vCPUs (Intel Xeon).", "Together these used 35 vCPU-minutes."]}}